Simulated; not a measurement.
{"formula": "LaP3O9·3H2O", "space_group": "P-6", "property": "relaxed structure and formation energy", "method": {"name": "r²SCAN", "program": "dft", "known_error": "On oxides and halides in our tests, it missed measured formation enthalpies by 0.07 eV per atom and volumes by 1% on average. Its competing phases and elements may have used any of our builds. Put on one zero, their energies agreed within 0.13 meV per atom in nine of ten, but about one magnetic run in fifty ended in another state."}, "notes": ["The hull is built from a list of measured and predicted phases of these elements, in the same method. Most of those were relaxed by a learned potential and then loosely by DFT, which in a few left the potential's cell as it was.", "The formation energy leaves out zero-point energy, which matters with so much hydrogen.", "A label such as O1 counts that element's sites, in the structure's order.", "Our list of phases has no other structure of this formula, so none was compared.", "The gap in r²SCAN is typically 20 to 30% too narrow, by our tests."], "caution": "Some of these results are doubtful; see the notes after them.", "values": {"formation_energy_eV_per_atom": -2.039, "energy_above_hull_meV_per_atom": 32, "cohesive_energy_eV_per_atom": 4.87, "band_gap_eV": 5.84, "gap_is_direct": true, "least_direct_gap_eV": 5.84, "density_g_per_cm3": 2.97, "volume_Å3_per_atom": 10.92, "magnetic_order": "none", "dimensions_of_bonding": 3, "is_polar": false, "nearest_neighbours_Å": {"H–O": 0.97, "P–O": 1.49, "La–O": 2.54}, "neighbours": {"La": "9 O (6 at 2.54 and 3 at 2.60 Å) [LaO₉ tricapped trigonal prism]", "H": "1 O at 0.97 Å, facing 1 O at 2.03 Å (O–H···O 157°)", "P": "4 O (2 at 1.49 and 2 at 1.60 Å)", "O1": "2 H at 0.97 Å (104° apart) and 1 La at 2.60 Å", "O2": "2 P at 1.60 Å (137° apart)", "O3": "1 P at 1.49 Å and 1 La at 2.54 Å"}, "lowest_mixture_of_other_formulas": [{"formula": "H3PO4", "space_group": "P2_1/c", "share_of_atoms": 0.727, "formation_energy_eV_per_atom": -1.61, "structure_is_from": "the Materials Project"}, {"formula": "LaPO4", "space_group": "P2_1/c", "share_of_atoms": 0.273, "formation_energy_eV_per_atom": -3.298, "structure_is_from": "the Materials Project"}], "energy_above_that_mixture_meV_per_atom": 32}, "measured": ["Measured at 298 K: a = 6.737 Å and c = 6.105 Å (Khlissa and Férid, Acta Crystallographica E, 2007; COD 2212722). The relaxed volume is 0.1% larger. In the measured cell, the relaxed fractional coordinates put every atom but H within 0.07 Å of its measured place, and every H within 0.23 Å. A measured place of H is often rough, above all where it was found with X-rays, which hardly see H and put it too near the atom that it is bonded to.", "Measured: volume 10.91 Å³/atom (298 K, diffraction)."], "structure": {"cell": {"a": 6.699, "c": 6.183}, "sites": [["La", "1a", 0, 0, 0], ["H", "6l", 0.0411, 0.497, 0.1233], ["P", "3k", 0.3877, 0.2807, 0.5], ["O", "3j", 0.0335, 0.4043, 0], ["O", "3k", 0.476, 0.0988, 0.5], ["O", "6l", 0.2687, 0.2636, 0.2921]], "relaxed_in": "r²SCAN", "before_relaxation": {"source": "a measured one from the Crystallography Open Database", "space_group": "P-6", "cell": {"a": 6.737, "c": 6.105}, "sites": [["La", "1a", 0, 0, 0], ["H", "6l", 0.0526, 0.4793, 0.099], ["P", "3k", 0.389, 0.2759, 0.5], ["O", "3j", 0.0426, 0.4031, 0], ["O", "3k", 0.4816, 0.0993, 0.5], ["O", "6l", 0.2715, 0.2571, 0.2912]]}}, "notes_on_the_results": {"notes": ["DFT reaches this structure both by itself and after a learned potential has taken the relaxation's first steps. Its relaxation looked for no distortion of lower symmetry, except any that an order of spins or orbitals brings. A separate calculation of its harmonic phonons, in the same method, gave an imaginary mode. That may mean that the crystal would distort at 0 K. These values are for the structure as given.", "Through its 9 O, La shares corners with 6 P. Through its 4 O, P shares corners with 2 La and 2 P (P–O–P 137°).", "The formation energy is relative to double hcp La, H₂ molecules, black P (measured enthalpies usually start from red P or else from white P, which lies higher) and O₂ molecules.", "The relaxed crystal is itself among the listed phases, one from the Materials Project, and the Materials Project or the COD lists a sample in its space group.", "No moments survive from a start with parallel spins.", "The band gap is direct, at L. The conduction bands are as low at A, to within 0.01 eV."]}, "run_times": {"relaxation_and_ground_state": ["r²SCAN single point, 3 runs (22 atoms): from 21 s (6×6×6 k-mesh) to 31 s (4×4×4 k-mesh, spin-polarised) on 4 vCPUs (AMD EPYC), summing to 79 s.", "r²SCAN relaxation (22 atoms, 4×4×4 k-mesh, 7 steps): 10 s on 16 vCPUs (AMD EPYC).", "r²SCAN relaxation (22 atoms, 36 k-points, 9 steps): 29 s on 4 vCPUs (AMD EPYC).", "r²SCAN single point with band energies (22 atoms, 4×4×4 k-mesh, bands at 46 k-points): 10 s on 16 vCPUs (AMD EPYC).", "r²SCAN single point with band energies (22 atoms, 4×4×4 k-mesh, bands at 29 k-points): 29 s on 4 vCPUs (AMD EPYC).", "Together these used 14 vCPU-minutes."]}}